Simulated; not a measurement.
{"formula": "CeMnIrSi2", "space_group": "I-4m2", "property": "Bader charges", "method": {"name": "r²SCAN, with Bader's analysis of the density", "program": "our DFT code", "known_error": "In our tests on over 100 crystals, our DFT code's and VASP's mean charges of an element differed by 0.01 e in the median, and by about 0.3 e at most, in perchlorates, where our DFT code's match a calculation with all the electrons."}, "notes": ["A Bader charge is not an oxidation state: in a salt it's usually smaller, and in an alloy it also counts how the atoms share the space.", "Our own script averages the atoms' charges, and gives any maximum of the density on a bond between two like atoms of a non-metal or metalloid to those atoms.", "Electrons between the atoms, as in an electride, count as an atom's unless the density has a maximum there.", "The values leave out spin–orbit coupling.", "The remaining notes are on the crystal's structure and ground state.", "r²SCAN leaves the 4f electron of trivalent Ce at the Fermi level, which can make an insulator a metal. A partly filled 4f shell has several states in r²SCAN, and a calculation can end in one that is up to 0.1 eV per atom above the lowest.", "r²SCAN can give a metal moments that are too large, or that the real one lacks, and can choose the wrong order."], "caution": "The crystal's structure or ground state is in some doubt; see the notes after the results.", "values": {"mean_charges_e": {"Ce": 1.5, "Mn": 0.55, "Ir": -1.65, "Si": -0.2}, "mean_basin_volumes_Å3": {"Ce": 19.2, "Mn": 12.0, "Ir": 22.7, "Si": 15.7}}, "structure": {"cell": {"a": 4.043, "c": 10.429}, "sites": [["Ce", "2a", 0, 0, 0], ["Mn", "2c", 0, 0.5, 0.25], ["Ir", "2d", 0, 0.5, 0.75], ["Si", "4e", 0, 0, 0.382]], "relaxed_in": "r²SCAN", "starting_structure": "a calculated one from the Alexandria database"}, "ground_state": {"method": "r²SCAN", "program": "our DFT code", "energy_above_hull_meV_per_atom": 0, "magnetic_order": "antiferromagnetic"}, "notes_on_the_results": {"notes": ["The remaining notes are on the crystal's structure and ground state.", "In its magnetic order, a distortion strains the crystal by up to 0.2%, which is averaged out in the structure that is given."]}, "run_times": {"this_property": ["Our DFT code, r²SCAN single point with Bader charges (10 atoms, 576 k-points, spin-polarised): 2.3 min on 16 vCPUs (Intel Xeon)."]}}